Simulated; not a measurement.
{"formula": "TlCaFeBr5", "space_group": "C2/c", "property": "relaxed structure and formation energy", "method": {"name": "r²SCAN+U+rVV10 (U = 2.5 eV on Fe)", "program": "our DFT code", "known_error": "On oxides and halides with a U in our tests, it missed measured formation enthalpies by 0.03 eV per atom and volumes by 2% on average. Its competing phases and elements may have used any of our builds. Put on one zero, their energies agreed within 0.13 meV per atom in nine of ten, but about one magnetic run in fifty ended in another state."}, "notes": ["A learned potential took the relaxation's first steps, and DFT finished it. No distortion of lower symmetry was looked for, except any that an order of spins or orbitals brings, so the crystal may be unstable against one.", "The values with spin–orbit coupling rest on a further run, with no atom moved and the spins started along c. All the others leave it out. In our tests on six compounds, our DFT code and VASP differed by 0.01 eV per atom on average in the coupling's effect on the formation energy.", "The hull is built from a list of measured and predicted phases of these elements, in the same method. Most of those were relaxed by a learned potential and then loosely by DFT, which in a few left the potential's cell as it was.", "The energies of the metals with a U, and of O₂, F₂ and Cl₂, each have a shift that is fitted to measured formation enthalpies.", "A label such as Br1 counts that element's sites, in the structure's order.", "The formation energy is relative to hcp Tl, fcc Ca, Fe's fitted energy and solid Br₂.", "Our list of phases has no other structure of this formula, so none was compared.", "Its gap is called direct or indirect in the zone of the magnetic cell, which is twice as large as the crystal's primitive cell and folds its bands.", "In our tests on five chlorides and bromides, the gap in r²SCAN with a U was up to 1.5 eV too narrow.", "r²SCAN+U+rVV10 can choose the wrong magnetic order, or give one to a crystal that really has none."], "caution": "Some of these results are doubtful; see the notes after them.", "structure": {"cell": {"a": 9.196, "b": 12.378, "c": 10.071, "beta": 112.12}, "sites": [["Tl", "4e", 0, 0.3505, 0.25], ["Ca", "4a", 0, 0, 0], ["Fe", "4e", 0, 0.6798, 0.25], ["Br", "4e", 0, 0.0933, 0.25], ["Br", "8f", 0.1259, 0.2101, 0.6198], ["Br", "8f", 0.178, 0.4304, 0.9513]], "relaxed_in": "r²SCAN+U+rVV10 (U = 2.5 eV on Fe)", "before_relaxation": {"source": "a calculated one from the Alexandria database", "space_group": "C2/c", "cell": {"a": 9.545, "b": 12.608, "c": 10.417, "beta": 114.13}, "sites": [["Tl", "4e", 0, 0.3437, 0.25], ["Ca", "4a", 0, 0, 0], ["Fe", "4e", 0, 0.6827, 0.25], ["Br", "4e", 0, 0.0867, 0.25], ["Br", "8f", 0.1184, 0.2099, 0.6252], ["Br", "8f", 0.1784, 0.4334, 0.9333]]}}, "values": {"formation_energy_eV_per_atom": -1.367, "energy_above_hull_meV_per_atom": 63, "band_gap_eV": 2.83, "gap_is_direct": false, "least_direct_gap_eV": 2.85, "density_g_per_cm3": 4.38, "volume_Å3_per_atom": 33.19, "magnetic_order": "antiferromagnetic", "kind_of_order_is_decided_in_this_method": false, "net_moment_μB_per_formula_unit": 0.0, "formation_energy_with_spin_orbit_eV_per_atom": -1.341, "band_gap_with_spin_orbit_eV": 2.82, "dimensions_of_bonding": 3, "is_polar": false, "nearest_neighbours_Å": {"Fe–Br": 2.46, "Ca–Br": 2.77, "Tl–Br": 3.18}, "neighbours": {"Tl": "5 Br (1 at 3.18, 2 at 3.27 and 2 at 3.41 Å) [2 more Br at 3.87 Å]", "Ca": "6 Br (2 at 2.77, 2 at 2.92 and 2 at 2.94 Å) [CaBr₆ octahedron, angles 82 to 98°]", "Fe": "4 Br (2 at 2.46 and 2 at 2.48 Å) [FeBr₄ tetrahedron, angles 100 to 116°]", "Br1": "2 Ca at 2.77 Å (131° apart) and 1 Tl at 3.18 Å", "Br2": "1 Fe at 2.46 Å, 1 Ca at 2.92 Å and 1 Tl at 3.27 Å", "Br3": "1 Fe at 2.48 Å, 1 Ca at 2.94 Å and 1 Tl at 3.41 Å"}, "lowest_mixture_of_other_formulas": [{"formula": "TlCaBr3", "space_group": "Cmcm", "share_of_atoms": 0.625, "formation_energy_eV_per_atom": -1.785, "structure_is_from": "the Materials Project"}, {"formula": "FeBr2", "space_group": "P-3m1", "share_of_atoms": 0.375, "formation_energy_eV_per_atom": -0.838, "structure_is_from": "the Materials Project"}], "energy_above_that_mixture_meV_per_atom": 63}, "notes_on_the_results": {"notes": ["The lowest orders that were compared lie within 1 meV per magnetic atom of each other, so in this method the crystal would order only below about 10 K, if at all, unless other pairs of spins couple more strongly.", "Through its 5 Br, Tl shares edges with 2 Ca and 1 Fe, and corners with 2 Ca and 2 Fe. Through its 6 Br, Ca shares edges with 2 Tl, and corners with 2 Tl, 2 Ca (Ca–Br–Ca 131°) and 4 Fe. Through its 4 Br, Fe shares an edge with 1 Tl, and corners with 2 Tl and 4 Ca.", "The magnetic order is undecided, since the lowest states are too close to rank with confidence.", "The gap depends on the order: in r²SCAN+U+rVV10 and on the same k-points, another state, with a net moment of 4.0 μB per formula unit, has a gap that is 0.07 eV narrower.", "Occupations of the d shells' natural orbitals, out of 1 for each spin, with U = 2.5 eV on Fe: Fe, majority 1.00 × 5 and minority 0.99, 0.11, 0.10, 0.05 × 2.", "The electrons with a U may settle in several states, and this is the lowest that a search found in this cell."]}, "run_times": {"relaxation_and_ground_state": ["The learned potential PET-OMat, first guess at the structure, which DFT may not use (16 atoms): 13 s on 4 vCPUs (AMD EPYC).", "Our DFT code, r²SCAN+U+rVV10 single point, 17 runs (spin-polarised): from 8 s (32 atoms, 6 k-points, light settings) to 45 s (32 atoms, 12 k-points, light settings) on 16 vCPUs (Intel Xeon), summing to 4.6 min.", "Our DFT code, r²SCAN+U+rVV10 single point (16 atoms, 3×3×3 k-mesh, light settings): 17 s on 4 vCPUs (Intel Xeon).", "Our DFT code, r²SCAN+U+rVV10 search for the lowest filling of the orbitals (16 atoms, 9 k-points, spin-polarised, light settings): 7.2 min on 4 vCPUs (Intel Xeon).", "Our DFT code, r²SCAN+U+rVV10 search for the lowest filling of the orbitals (32 atoms, 4 k-points, spin-polarised, light settings): 46 s on 16 vCPUs (Intel Xeon).", "Our DFT code, r²SCAN+U+rVV10 relaxation, 4 runs (spin-polarised): from 28 s (16 atoms, 96 k-points, 2 steps) to 84 s (32 atoms, 48 k-points, 2 steps) on 16 vCPUs (Intel Xeon), summing to 3.1 min.", "Our DFT code, r²SCAN+U+rVV10 single point with band energies, 3 runs (32 atoms, spin-polarised): from 43 s (8 k-points, bands at 13 k-points) to 2.1 min (48 k-points, bands at 36 k-points) on 16 vCPUs (Intel Xeon), summing to 4.5 min.", "Our DFT code, r²SCAN+U+rVV10+SOC single point with band energies (32 atoms, 8 k-points, bands at 13 k-points): 96 s on 16 vCPUs (Intel Xeon).", "Together these used 4.4 vCPU-hours."]}}